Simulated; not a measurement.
{"formula": "MgAuSn", "space_group": "F-43m", "property": "plasma frequency and Fermi velocity", "method": {"name": "r²SCAN", "program": "The DFT code and BoltzTraP2 26.3.1", "known_error": "In our tests on 28 metals, its plasma frequencies missed the measured ones by 13% in the median and were mostly too high, most of all in the magnets Fe and FeSn, at 1.7 and 2.6 times the measured."}, "notes": ["BoltzTraP2 interpolated the bands from 120 irreducible k-points. The sums over the Fermi surface are at 300 K, without spin–orbit coupling. The plasma frequency is Drude's, unscreened. All electrons are taken to have one mean free path λ, which isn't calculated. Correlations that make electrons heavier are left out."], "values": {"plasma_frequency_eV": 6.9, "rms_fermi_velocity_1e5_m_per_s": 11.0, "resistivity_times_mean_free_path_1e-16_ohm_m2": 11.9}, "structure": {"cell": {"a": 6.439}, "sites": [["Mg", "4a", 0, 0, 0], ["Au", "4c", 0.25, 0.25, 0.25], ["Sn", "4b", 0.5, 0.5, 0.5]], "relaxed_in": "r²SCAN", "starting_structure": "a measured one from the Crystallography Open Database"}, "ground_state": {"method": "r²SCAN", "program": "dft", "energy_above_hull_meV_per_atom": 0, "magnetic_order": "none"}, "run_times": {"this_property": ["r²SCAN single point with band energies, 3 runs (3 atoms, 9×9×9 k-mesh): from 7 s (bands at 47 k-points) to 16 s (bands at 320 k-points) on 4 vCPUs (Intel Xeon), summing to 31 s.", "BoltzTraP2, band interpolation and Boltzmann transport, 2 runs (3 atoms, 3 bands): 5 s (47 irreducible k-points) and 5 s (120 irreducible k-points) on 4 vCPUs (AMD EPYC).", "Together these used 2.7 vCPU-minutes."]}}